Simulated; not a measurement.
{"material": "amorphous Si₀.₉Zr₀.₁O₁.₂₂N₀.₅₂ on 4H-SiC", "family": "amorphous insulators on GaN and silicon carbide", "design": {"channel": "4H-SiC", "host": "Si", "guest": "Zr", "share": 0.1, "nitrogen": 0.3}, "what": "one periodic stack of amorphous Si₀.₉Zr₀.₁O₁.₂₂N₀.₅₂ and 4H-SiC(0001), with two interfaces", "formula": "Zr4C120H24N24O56Si156", "method": "Quenched from the melt with the learned potential PET-MAD, and partly relaxed in r²SCAN with the channel's inner planes held. The barriers use this stack's line-up, HSE06 edges for the channel, and dielectric-dependent PBE0 edges for the vibrating glass. The channel is two mirrored halves, whose backs are capped with hydrogen and face each other across a gap.", "check_against_measurements": {"summary": "Barriers for holes were compared with 18 photoemission values from three groups, mostly of simple oxides on GaN. A change of insulator within one group's values was 0.63 eV off, against 1.03 eV for predicting no change, but among the metal oxides alone it was hardly better than predicting no change. Barriers for electrons failed the same check (1.6 eV off, no better than no change), and oxynitrides, the interface's own dipole and the other properties are unchecked.", "properties": {"barrier for holes": {"bar": "missed, with an error in a change of 0.63 eV, where 0.5 was allowed and predicting no change gives 1.03", "least_change_taken_as_resolved": "0.65 eV"}}, "failed": {"barrier for electrons": "an error in a change of 1.63 eV, against a bar of 0.50 and 1.60 for predicting no change"}}, "known_limit": "Against 12 measured cases on GaN and SiC, ten of this method's conduction edges were within about 0.8 eV, as often high as low. MgO's was about 3 eV too low, and that of an oxide of Al and Ti 1.5 eV too high. So a change in the barrier for electrons between insulators was no better than predicting none.", "caveats": ["By our own rule, a cell is partly crystallised if its cations' strongest Bragg peak is over half a perfect crystal's. Glassy ones have 0.15 to 0.4 of it, and some lie between.", "The hybrid's gaps of these glasses can miss those of real films by about 2 eV either way. Silica's is 9.9 eV against a measured 8.9 (Afanas'ev and Stesmans, 2000), and MgO's barriers on GaN are 2.3 eV for holes and 0.1 for electrons, against a measured 1.2 and 2.8 (Supardan and colleagues, 2019)."], "against_photoemission": "This very pair wasn't compared. In the check's SiO₂ on 4H-SiC, the insulator's conduction edge over the channel's valence edge is 0.13 eV above one group's measured value, and the barrier for holes is 0.88 eV above one group's measured value. Nitrogen moves the valence edge, and this design may miss by another amount.", "quench_ps": 13.8, "partly_crystallised": false, "strongest_bragg_peak_of_the_cations": 0.241, "barriers_ev": {"electrons": 2.365, "holes": 1.192}, "r2scan_gap_at_one_k_point_ev": 2.109, "largest_force_left_ev_angstrom": 0.116, "structure_from_learned_potential": {"lattice_angstrom": [[9.228, 5.328, 0.0], [-9.228, 5.328, 0.0], [0.0, 0.0, 45.07]], "sites_fractional": [["Si", 0.9997, 0.4968, 0.6083], ["Si", 0.1623, 0.828, 0.6094], ["Si", 0.9996, 0.0033, 0.6069], ["Si", 0.1674, 0.3392, 0.6095], ["Si", 0.3384, 0.6748, 0.6076], ["Si", 0.3333, 0.1743, 0.6089], ["Si", 0.4993, 0.5025, 0.6071], ["Si", 0.6647, 0.8356, 0.6077], ["Si", 0.502, 0.0034, 0.6064], ["Si", 0.6667, 0.3328, 0.6073], ["Si", 0.8289, 0.6689, 0.6095], ["Si", 0.8329, 0.1665, 0.6062], ["C", 0.1668, 0.6661, 0.5943], ["C", 0.3299, 0.0015, 0.5966], ["C", 0.1673, 0.1723, 0.5945], ["C", 0.3326, 0.5039, 0.5944], ["C", 0.5009, 0.837, 0.5925], ["C", 0.5015, 0.3358, 0.5939], ["C", 0.6652, 0.6691, 0.5943], ["C", 0.8315, 0.9996, 0.5935], ["C", 0.6675, 0.1689, 0.5924], ["C", 0.8338, 0.5026, 0.5955], ["C", 0.9989, 0.8335, 0.5951], ["C", 0.0007, 0.333, 0.5943], ["Si", 0.1668, 0.6666, 0.5523], ["Si", 0.3321, 0.0001, 0.5529], ["Si", 0.167, 0.1682, 0.5524], ["Si", 0.3327, 0.5006, 0.5522], ["Si", 0.5002, 0.8338, 0.5514], ["Si", 0.5002, 0.3335, 0.5521], ["Si", 0.6665, 0.6671, 0.5522], ["Si", 0.8325, 0.9997, 0.5518], ["Si", 0.6667, 0.1669, 0.5513], ["Si", 0.8335, 0.5008, 0.5527], ["Si", 0.9998, 0.8328, 0.5526], ["Si", 0.0007, 0.3334, 0.5521], ["C", 0.1667, 0.5, 0.5383], ["C", 0.3333, 0.8333, 0.5383], ["C", 0.1667, 1.0, 0.5383], ["C", 0.3333, 0.3333, 0.5383], ["C", 0.5, 0.6667, 0.5383], ["C", 0.5, 0.1667, 0.5383], ["C", 0.6667, 0.5, 0.5383], ["C", 0.8333, 0.8333, 0.5383], ["C", 0.6667, 1.0, 0.5383], ["C", 0.8333, 0.3333, 0.5383], ["C", 0.0, 0.6667, 0.5383], ["C", 0.0, 0.1667, 0.5383], ["Si", 0.1667, 0.5, 0.4963], ["Si", 0.3333, 0.8333, 0.4963], ["Si", 0.1667, 1.0, 0.4963], ["Si", 0.3333, 0.3333, 0.4963], ["Si", 0.5, 0.6667, 0.4963], ["Si", 0.5, 0.1667, 0.4963], ["Si", 0.6667, 0.5, 0.4963], ["Si", 0.8333, 0.8333, 0.4963], ["Si", 0.6667, 1.0, 0.4963], ["Si", 0.8333, 0.3333, 0.4963], ["Si", 0.0, 0.6667, 0.4963], ["Si", 0.0, 0.1667, 0.4963], ["C", 0.1667, 0.6667, 0.4823], ["C", 0.3333, 0.0, 0.4823], ["C", 0.1667, 0.1667, 0.4823], ["C", 0.3333, 0.5, 0.4823], ["C", 0.5, 0.8333, 0.4823], ["C", 0.5, 0.3333, 0.4823], ["C", 0.6667, 0.6667, 0.4823], ["C", 0.8333, 0.0, 0.4823], ["C", 0.6667, 0.1667, 0.4823], ["C", 0.8333, 0.5, 0.4823], ["C", 0.0, 0.8333, 0.4823], ["C", 0.0, 0.3333, 0.4823], ["Si", 0.1667, 0.6667, 0.4404], ["Si", 0.3333, 0.0, 0.4404], ["Si", 0.1667, 0.1667, 0.4404], ["Si", 0.3333, 0.5, 0.4404], ["Si", 0.5, 0.8333, 0.4404], ["Si", 0.5, 0.3333, 0.4404], ["Si", 0.6667, 0.6667, 0.4404], ["Si", 0.8333, 0.0, 0.4404], ["Si", 0.6667, 0.1667, 0.4404], ["Si", 0.8333, 0.5, 0.4404], ["Si", 0.0, 0.8333, 0.4404], ["Si", 0.0, 0.3333, 0.4404], ["C", 1.0, 0.5, 0.4266], ["C", 0.1667, 0.8333, 0.4266], ["C", 0.0, 0.0, 0.4266], ["C", 0.1667, 0.3333, 0.4266], ["C", 0.3333, 0.6667, 0.4266], ["C", 0.3333, 0.1667, 0.4266], ["C", 0.5, 0.5, 0.4266], ["C", 0.6667, 0.8333, 0.4266], ["C", 0.5, 1.0, 0.4266], ["C", 0.6667, 0.3333, 0.4266], ["C", 0.8333, 0.6667, 0.4266], ["C", 0.8333, 0.1667, 0.4266], ["Si", 1.0, 0.5, 0.3846], ["Si", 0.1667, 0.8333, 0.3846], ["Si", 0.0, 0.0, 0.3846], ["Si", 0.1667, 0.3333, 0.3846], ["Si", 0.3333, 0.6667, 0.3846], ["Si", 0.3333, 0.1667, 0.3846], ["Si", 0.5, 0.5, 0.3846], ["Si", 0.6667, 0.8333, 0.3846], ["Si", 0.5, 1.0, 0.3846], ["Si", 0.6667, 0.3333, 0.3846], ["Si", 0.8333, 0.6667, 0.3846], ["Si", 0.8333, 0.1667, 0.3846], ["C", 0.1667, 0.6667, 0.3706], ["C", 0.3333, 0.0, 0.3706], ["C", 0.1667, 0.1667, 0.3706], ["C", 0.3333, 0.5, 0.3706], ["C", 0.5, 0.8333, 0.3706], ["C", 0.5, 0.3333, 0.3706], ["C", 0.6667, 0.6667, 0.3706], ["C", 0.8333, 0.0, 0.3706], ["C", 0.6667, 0.1667, 0.3706], ["C", 0.8333, 0.5, 0.3706], ["C", 0.0, 0.8333, 0.3706], ["C", 0.0, 0.3333, 0.3706], ["H", 0.1667, 0.6667, 0.3468], ["H", 0.3333, 0.0, 0.3468], ["H", 0.1667, 0.1667, 0.3468], ["H", 0.3333, 0.5, 0.3468], ["H", 0.5, 0.8333, 0.3468], ["H", 0.5, 0.3333, 0.3468], ["H", 0.6667, 0.6667, 0.3468], ["H", 0.8333, 0.0, 0.3468], ["H", 0.6667, 0.1667, 0.3468], ["H", 0.8333, 0.5, 0.3468], ["H", 0.0, 0.8333, 0.3468], ["H", 0.0, 0.3333, 0.3468], ["Si", 0.0012, 0.5036, 0.9997], ["Si", 0.1622, 0.8292, 0.9998], ["Si", 0.9951, 0.0023, 0.0015], ["Si", 0.1661, 0.3296, 0.0], ["Si", 0.3452, 0.6654, 0.9976], ["Si", 0.3285, 0.1604, 0.0013], ["Si", 0.4895, 0.4888, 0.9988], ["Si", 0.6711, 0.8391, 0.9984], ["Si", 0.4958, 0.9961, 0.9999], ["Si", 0.6653, 0.3355, 0.9985], ["Si", 0.8346, 0.6665, 0.0014], ["Si", 0.8305, 0.1715, 0.0025], ["C", 0.1728, 0.6668, 0.0126], ["C", 0.3307, 0.9954, 0.0142], ["C", 0.1652, 0.1657, 0.0153], ["C", 0.3305, 0.4972, 0.0138], ["C", 0.504, 0.8343, 0.0134], ["C", 0.4976, 0.3299, 0.0136], ["C", 0.6624, 0.6646, 0.0109], ["C", 0.8301, 0.0014, 0.0151], ["C", 0.6613, 0.167, 0.0135], ["C", 0.8325, 0.4986, 0.0145], ["C", 0.9991, 0.8352, 0.0146], ["C", 0.0016, 0.3364, 0.0134], ["Si", 0.1685, 0.6668, 0.0552], ["Si", 0.3327, 0.9988, 0.056], ["Si", 0.1666, 0.1666, 0.0565], ["Si", 0.3326, 0.4997, 0.0557], ["Si", 0.5009, 0.8336, 0.0556], ["Si", 0.4998, 0.333, 0.0557], ["Si", 0.6653, 0.6664, 0.055], ["Si", 0.8322, 0.9995, 0.0565], ["Si", 0.6651, 0.1668, 0.0558], ["Si", 0.8331, 0.4994, 0.056], ["Si", 0.0005, 0.834, 0.0562], ["Si", 0.001, 0.3346, 0.0558], ["C", 0.1667, 0.5, 0.0697], ["C", 0.3333, 0.8333, 0.0697], ["C", 0.1667, 1.0, 0.0697], ["C", 0.3333, 0.3333, 0.0697], ["C", 0.5, 0.6667, 0.0697], ["C", 0.5, 0.1667, 0.0697], ["C", 0.6667, 0.5, 0.0697], ["C", 0.8333, 0.8333, 0.0697], ["C", 0.6667, 1.0, 0.0697], ["C", 0.8333, 0.3333, 0.0697], ["C", 0.0, 0.6667, 0.0697], ["C", 0.0, 0.1667, 0.0697], ["Si", 0.1667, 0.5, 0.1117], ["Si", 0.3333, 0.8333, 0.1117], ["Si", 0.1667, 1.0, 0.1117], ["Si", 0.3333, 0.3333, 0.1117], ["Si", 0.5, 0.6667, 0.1117], ["Si", 0.5, 0.1667, 0.1117], ["Si", 0.6667, 0.5, 0.1117], ["Si", 0.8333, 0.8333, 0.1117], ["Si", 0.6667, 1.0, 0.1117], ["Si", 0.8333, 0.3333, 0.1117], ["Si", 0.0, 0.6667, 0.1117], ["Si", 0.0, 0.1667, 0.1117], ["C", 0.1667, 0.6667, 0.1257], ["C", 0.3333, 0.0, 0.1257], ["C", 0.1667, 0.1667, 0.1257], ["C", 0.3333, 0.5, 0.1257], ["C", 0.5, 0.8333, 0.1257], ["C", 0.5, 0.3333, 0.1257], ["C", 0.6667, 0.6667, 0.1257], ["C", 0.8333, 0.0, 0.1257], ["C", 0.6667, 0.1667, 0.1257], ["C", 0.8333, 0.5, 0.1257], ["C", 0.0, 0.8333, 0.1257], ["C", 0.0, 0.3333, 0.1257], ["Si", 0.1667, 0.6667, 0.1676], ["Si", 0.3333, 0.0, 0.1676], ["Si", 0.1667, 0.1667, 0.1676], ["Si", 0.3333, 0.5, 0.1676], ["Si", 0.5, 0.8333, 0.1676], ["Si", 0.5, 0.3333, 0.1676], ["Si", 0.6667, 0.6667, 0.1676], ["Si", 0.8333, 0.0, 0.1676], ["Si", 0.6667, 0.1667, 0.1676], ["Si", 0.8333, 0.5, 0.1676], ["Si", 0.0, 0.8333, 0.1676], ["Si", 0.0, 0.3333, 0.1676], ["C", 1.0, 0.5, 0.1814], ["C", 0.1667, 0.8333, 0.1814], ["C", 0.0, 0.0, 0.1814], ["C", 0.1667, 0.3333, 0.1814], ["C", 0.3333, 0.6667, 0.1814], ["C", 0.3333, 0.1667, 0.1814], ["C", 0.5, 0.5, 0.1814], ["C", 0.6667, 0.8333, 0.1814], ["C", 0.5, 1.0, 0.1814], ["C", 0.6667, 0.3333, 0.1814], ["C", 0.8333, 0.6667, 0.1814], ["C", 0.8333, 0.1667, 0.1814], ["Si", 1.0, 0.5, 0.2235], ["Si", 0.1667, 0.8333, 0.2235], ["Si", 0.0, 0.0, 0.2235], ["Si", 0.1667, 0.3333, 0.2235], ["Si", 0.3333, 0.6667, 0.2235], ["Si", 0.3333, 0.1667, 0.2235], ["Si", 0.5, 0.5, 0.2235], ["Si", 0.6667, 0.8333, 0.2235], ["Si", 0.5, 1.0, 0.2235], ["Si", 0.6667, 0.3333, 0.2235], ["Si", 0.8333, 0.6667, 0.2235], ["Si", 0.8333, 0.1667, 0.2235], ["C", 0.1667, 0.6667, 0.2375], ["C", 0.3333, 0.0, 0.2375], ["C", 0.1667, 0.1667, 0.2375], ["C", 0.3333, 0.5, 0.2375], ["C", 0.5, 0.8333, 0.2375], ["C", 0.5, 0.3333, 0.2375], ["C", 0.6667, 0.6667, 0.2375], ["C", 0.8333, 0.0, 0.2375], ["C", 0.6667, 0.1667, 0.2375], ["C", 0.8333, 0.5, 0.2375], ["C", 0.0, 0.8333, 0.2375], ["C", 0.0, 0.3333, 0.2375], ["H", 0.1667, 0.6667, 0.2612], ["H", 0.3333, 0.0, 0.2612], ["H", 0.1667, 0.1667, 0.2612], ["H", 0.3333, 0.5, 0.2612], ["H", 0.5, 0.8333, 0.2612], ["H", 0.5, 0.3333, 0.2612], ["H", 0.6667, 0.6667, 0.2612], ["H", 0.8333, 0.0, 0.2612], ["H", 0.6667, 0.1667, 0.2612], ["H", 0.8333, 0.5, 0.2612], ["H", 0.0, 0.8333, 0.2612], ["H", 0.0, 0.3333, 0.2612], ["Si", 0.4745, 0.0732, 0.8087], ["Si", 0.9342, 0.9556, 0.7991], ["O", 0.0289, 0.7327, 0.7792], ["N", 0.048, 0.9254, 0.8177], ["O", 0.4821, 0.4909, 0.6431], ["N", 0.874, 0.105, 0.9123], ["O", 0.4484, 0.4491, 0.9635], ["N", 0.5276, 0.0081, 0.6444], ["O", 0.1728, 0.3079, 0.9636], ["O", 0.5679, 0.9902, 0.8153], ["N", 0.2972, 0.1267, 0.9636], ["Si", 0.4475, 0.5579, 0.9375], ["O", 0.7187, 0.1138, 0.8604], ["Si", 0.4636, 0.6593, 0.8227], ["N", 0.1588, 0.0579, 0.6938], ["N", 0.6908, 0.8857, 0.9573], ["Si", 0.9838, 0.0384, 0.8998], ["O", 0.0297, 0.325, 0.7], ["O", 0.5205, 0.8749, 0.6944], ["O", 0.5256, 0.2938, 0.8944], ["O", 0.6102, 0.4503, 0.8484], ["N", 0.8651, 0.8566, 0.9054], ["Si", 0.1789, 0.1869, 0.7647], ["O", 0.3361, 0.2097, 0.6447], ["O", 0.3311, 0.9993, 0.9146], ["Si", 0.3018, 0.3233, 0.8197], ["O", 0.1418, 0.1262, 0.9163], ["Si", 0.4926, 0.2922, 0.8597], ["Zr", 0.9839, 0.0477, 0.6838], ["N", 0.6165, 0.6046, 0.9234], ["Zr", 0.3278, 0.5554, 0.7663], ["Si", 0.5636, 0.0296, 0.7111], ["Si", 0.6911, 0.782, 0.9191], ["O", 0.8113, 0.669, 0.6453], ["O", 0.8447, 0.8427, 0.6925], ["Si", 0.1277, 0.8353, 0.8088], ["O", 0.4297, 0.0612, 0.7095], ["O", 0.8275, 0.6072, 0.7462], ["Si", 0.2615, 0.0207, 0.7152], ["Zr", 0.6963, 0.4196, 0.9209], ["N", 0.9482, 0.6501, 0.6911], ["N", 0.4641, 0.9691, 0.9613], ["O", 0.5017, 0.1805, 0.8364], ["O", 0.7912, 0.3109, 0.9036], ["O", 0.3507, 0.9237, 0.8617], ["O", 0.6912, 0.1608, 0.6914], ["Si", 0.312, 0.8055, 0.835], ["O", 0.4679, 0.5852, 0.7351], ["O", 0.3664, 0.7092, 0.6441], ["O", 0.8233, 0.1712, 0.643], ["O", 0.6273, 0.6988, 0.8328], ["Si", 0.385, 0.6908, 0.8903], ["N", 0.1849, 0.3573, 0.65], ["Si", 0.8363, 0.2083, 0.8868], ["O", 0.1455, 0.7948, 0.6456], ["Si", 0.0372, 0.3589, 0.7373], ["Si", 0.8504, 0.683, 0.7779], ["O", 0.5301, 0.3811, 0.7415], ["N", 0.8637, 0.0373, 0.822], ["O", 0.8421, 0.6822, 0.8602], ["Si", 0.9919, 0.6651, 0.9485], ["O", 0.2884, 0.135, 0.7438], ["O", 0.6555, 0.5672, 0.6958], ["O", 0.3487, 0.5369, 0.9069], ["Si", 0.6764, 0.1679, 0.6561], ["O", 0.0953, 0.8496, 0.8852], ["O", 0.1292, 0.2638, 0.8203], ["N", 0.9115, 0.6139, 0.9149], ["O", 0.6647, 0.3052, 0.6436], ["N", 0.3145, 0.9181, 0.8046], ["N", 0.3215, 0.2371, 0.7895], ["N", 0.5533, 0.1875, 0.7768], ["O", 0.9999, 0.5273, 0.9636], ["O", 0.639, 0.0479, 0.7433], ["O", 0.9788, 0.2767, 0.8644], ["O", 0.6469, 0.836, 0.6443], ["Si", 0.1591, 0.1545, 0.9513], ["O", 0.0176, 0.0566, 0.7691], ["Si", 0.5152, 0.4849, 0.7166], ["O", 0.9902, 0.0126, 0.642], ["O", 0.829, 0.1788, 0.9663], ["Si", 0.7163, 0.1911, 0.7658], ["Si", 0.3103, 0.98, 0.9497], ["O", 0.8586, 0.6726, 0.966], ["Si", 0.2533, 0.8722, 0.8908], ["N", 0.5467, 0.8186, 0.9092], ["Si", 0.5112, 0.8495, 0.6585], ["Si", 0.1021, 0.4365, 0.6707], ["Si", 0.7133, 0.6082, 0.8366], ["Si", 0.5107, 0.8473, 0.9457], ["O", 0.1347, 0.7093, 0.8305], ["N", 0.986, 0.0311, 0.9638], ["N", 0.3785, 0.4929, 0.8072], ["Si", 0.8489, 0.0578, 0.9491], ["O", 0.6654, 0.3469, 0.9625], ["O", 0.1225, 0.535, 0.7464], ["N", 0.1639, 0.3268, 0.7523], ["O", 0.3398, 0.2851, 0.8518], ["O", 0.8668, 0.3007, 0.7467], ["Zr", 0.0323, 0.6617, 0.7335], ["Si", 0.7351, 0.0849, 0.8253], ["Si", 0.8121, 0.6839, 0.6819], ["O", 0.4309, 0.7319, 0.7931], ["O", 0.7684, 0.5779, 0.8052], ["Si", 0.3454, 0.3543, 0.6599], ["O", 0.2607, 0.729, 0.9018], ["N", 0.4046, 0.6745, 0.9603], ["Si", 0.066, 0.6493, 0.6666], ["N", 0.3846, 0.702, 0.8512], ["O", 0.3793, 0.3789, 0.6947], ["N", 0.1523, 0.8226, 0.9604], ["O", 0.1889, 0.8585, 0.7282], ["O", 0.8131, 0.8126, 0.7802], ["Si", 0.0059, 0.1656, 0.8437], ["O", 0.1664, 0.6002, 0.6876], ["Si", 0.4453, 0.2475, 0.7641], ["O", 0.7877, 0.208, 0.7983], ["O", 0.0394, 0.0719, 0.8665], ["N", 0.0098, 0.4904, 0.6463], ["Si", 0.9247, 0.7418, 0.8913]]}, "structure_after_r2scan": {"lattice_angstrom": [[9.228, 5.328, 0.0], [-9.228, 5.328, 0.0], [0.0, 0.0, 45.07]], "sites_fractional": [["Si", 0.0008, 0.496, 0.6084], ["Si", 0.1625, 0.8266, 0.6095], ["Si", 0.0001, 0.0028, 0.6075], ["Si", 0.1687, 0.3381, 0.6094], ["Si", 0.3393, 0.674, 0.6076], ["Si", 0.3335, 0.1727, 0.6087], ["Si", 0.5002, 0.5015, 0.6071], ["Si", 0.6658, 0.8347, 0.6075], ["Si", 0.5023, 0.0023, 0.6066], ["Si", 0.6668, 0.3318, 0.6075], ["Si", 0.8298, 0.6675, 0.6095], ["Si", 0.8335, 0.1662, 0.6063], ["C", 0.1676, 0.6655, 0.5943], ["C", 0.3302, 0.0003, 0.5966], ["C", 0.1675, 0.1706, 0.5944], ["C", 0.3338, 0.5035, 0.5943], ["C", 0.5016, 0.8364, 0.5924], ["C", 0.502, 0.3348, 0.5938], ["C", 0.6662, 0.6681, 0.5944], ["C", 0.8324, 0.9995, 0.5936], ["C", 0.6677, 0.1681, 0.5924], ["C", 0.8343, 0.5016, 0.5955], ["C", 0.9993, 0.833, 0.5954], ["C", 0.0014, 0.3321, 0.5942], ["Si", 0.1669, 0.6664, 0.5524], ["Si", 0.3321, 0.9999, 0.553], ["Si", 0.1669, 0.1679, 0.5524], ["Si", 0.3329, 0.5006, 0.5523], ["Si", 0.5003, 0.8337, 0.5515], ["Si", 0.5004, 0.3334, 0.5521], ["Si", 0.6666, 0.6669, 0.5523], ["Si", 0.8327, 0.9996, 0.5519], ["Si", 0.6667, 0.1667, 0.5514], ["Si", 0.8335, 0.5005, 0.5528], ["Si", 0.9998, 0.8328, 0.5528], ["Si", 0.0009, 0.3332, 0.5522], ["C", 0.1667, 0.5, 0.5383], ["C", 0.3333, 0.8333, 0.5383], ["C", 0.1667, 1.0, 0.5383], ["C", 0.3333, 0.3333, 0.5383], ["C", 0.5, 0.6667, 0.5383], ["C", 0.5, 0.1667, 0.5383], ["C", 0.6667, 0.5, 0.5383], ["C", 0.8333, 0.8333, 0.5383], ["C", 0.6667, 1.0, 0.5383], ["C", 0.8333, 0.3333, 0.5383], ["C", 0.0, 0.6667, 0.5383], ["C", 0.0, 0.1667, 0.5383], ["Si", 0.1667, 0.5, 0.4963], ["Si", 0.3333, 0.8333, 0.4963], ["Si", 0.1667, 1.0, 0.4963], ["Si", 0.3333, 0.3333, 0.4963], ["Si", 0.5, 0.6667, 0.4963], ["Si", 0.5, 0.1667, 0.4963], ["Si", 0.6667, 0.5, 0.4963], ["Si", 0.8333, 0.8333, 0.4963], ["Si", 0.6667, 1.0, 0.4963], ["Si", 0.8333, 0.3333, 0.4963], ["Si", 0.0, 0.6667, 0.4963], ["Si", 0.0, 0.1667, 0.4963], ["C", 0.1667, 0.6667, 0.4823], ["C", 0.3333, 0.0, 0.4823], ["C", 0.1667, 0.1667, 0.4823], ["C", 0.3333, 0.5, 0.4823], ["C", 0.5, 0.8333, 0.4823], ["C", 0.5, 0.3333, 0.4823], ["C", 0.6667, 0.6667, 0.4823], ["C", 0.8333, 0.0, 0.4823], ["C", 0.6667, 0.1667, 0.4823], ["C", 0.8333, 0.5, 0.4823], ["C", 0.0, 0.8333, 0.4823], ["C", 0.0, 0.3333, 0.4823], ["Si", 0.1667, 0.6667, 0.4404], ["Si", 0.3333, 0.0, 0.4404], ["Si", 0.1667, 0.1667, 0.4404], ["Si", 0.3333, 0.5, 0.4404], ["Si", 0.5, 0.8333, 0.4404], ["Si", 0.5, 0.3333, 0.4404], ["Si", 0.6667, 0.6667, 0.4404], ["Si", 0.8333, 0.0, 0.4404], ["Si", 0.6667, 0.1667, 0.4404], ["Si", 0.8333, 0.5, 0.4404], ["Si", 0.0, 0.8333, 0.4404], ["Si", 0.0, 0.3333, 0.4404], ["C", 1.0, 0.5, 0.4266], ["C", 0.1667, 0.8333, 0.4266], ["C", 0.0, 0.0, 0.4266], ["C", 0.1667, 0.3333, 0.4266], ["C", 0.3333, 0.6667, 0.4266], ["C", 0.3333, 0.1667, 0.4266], ["C", 0.5, 0.5, 0.4266], ["C", 0.6667, 0.8333, 0.4266], ["C", 0.5, 1.0, 0.4266], ["C", 0.6667, 0.3333, 0.4266], ["C", 0.8333, 0.6667, 0.4266], ["C", 0.8333, 0.1667, 0.4266], ["Si", 1.0, 0.5, 0.3846], ["Si", 0.1667, 0.8333, 0.3846], ["Si", 0.0, 0.0, 0.3846], ["Si", 0.1667, 0.3333, 0.3846], ["Si", 0.3333, 0.6667, 0.3846], ["Si", 0.3333, 0.1667, 0.3846], ["Si", 0.5, 0.5, 0.3846], ["Si", 0.6667, 0.8333, 0.3846], ["Si", 0.5, 1.0, 0.3846], ["Si", 0.6667, 0.3333, 0.3846], ["Si", 0.8333, 0.6667, 0.3846], ["Si", 0.8333, 0.1667, 0.3846], ["C", 0.1667, 0.6667, 0.3706], ["C", 0.3333, 0.0, 0.3706], ["C", 0.1667, 0.1667, 0.3706], ["C", 0.3333, 0.5, 0.3706], ["C", 0.5, 0.8333, 0.3706], ["C", 0.5, 0.3333, 0.3706], ["C", 0.6667, 0.6667, 0.3706], ["C", 0.8333, 0.0, 0.3706], ["C", 0.6667, 0.1667, 0.3706], ["C", 0.8333, 0.5, 0.3706], ["C", 0.0, 0.8333, 0.3706], ["C", 0.0, 0.3333, 0.3706], ["H", 0.1667, 0.6667, 0.3468], ["H", 0.3333, 0.0, 0.3468], ["H", 0.1667, 0.1667, 0.3468], ["H", 0.3333, 0.5, 0.3468], ["H", 0.5, 0.8333, 0.3468], ["H", 0.5, 0.3333, 0.3468], ["H", 0.6667, 0.6667, 0.3468], ["H", 0.8333, 0.0, 0.3468], ["H", 0.6667, 0.1667, 0.3468], ["H", 0.8333, 0.5, 0.3468], ["H", 0.0, 0.8333, 0.3468], ["H", 0.0, 0.3333, 0.3468], ["Si", 0.0013, 0.5023, 0.9998], ["Si", 0.1618, 0.8273, 0.9998], ["Si", 0.9957, 0.0012, 0.0015], ["Si", 0.1671, 0.3287, 0.0001], ["Si", 0.3455, 0.6642, 0.9976], ["Si", 0.3295, 0.1596, 0.0014], ["Si", 0.4909, 0.4884, 0.999], ["Si", 0.6722, 0.8379, 0.9987], ["Si", 0.4967, 0.9947, 0.0001], ["Si", 0.6662, 0.3346, 0.9984], ["Si", 0.8351, 0.6655, 0.0013], ["Si", 0.8312, 0.1703, 0.0021], ["C", 0.1728, 0.6655, 0.0127], ["C", 0.331, 0.9941, 0.0144], ["C", 0.1659, 0.1647, 0.0154], ["C", 0.3313, 0.4962, 0.0139], ["C", 0.5044, 0.8331, 0.0136], ["C", 0.4985, 0.329, 0.0136], ["C", 0.6634, 0.6636, 0.0111], ["C", 0.8309, 0.0009, 0.0152], ["C", 0.6624, 0.1662, 0.0134], ["C", 0.8327, 0.4978, 0.0145], ["C", 0.9993, 0.8343, 0.0146], ["C", 0.002, 0.3353, 0.0132], ["Si", 0.1686, 0.6665, 0.0551], ["Si", 0.3327, 0.9985, 0.056], ["Si", 0.1666, 0.1664, 0.0564], ["Si", 0.3325, 0.4994, 0.0556], ["Si", 0.501, 0.8333, 0.0556], ["Si", 0.4999, 0.3327, 0.0556], ["Si", 0.6655, 0.6662, 0.0549], ["Si", 0.8322, 0.9995, 0.0564], ["Si", 0.6652, 0.1666, 0.0556], ["Si", 0.8329, 0.499, 0.0558], ["Si", 0.0005, 0.8339, 0.0561], ["Si", 0.001, 0.3344, 0.0557], ["C", 0.1667, 0.5, 0.0697], ["C", 0.3333, 0.8333, 0.0697], ["C", 0.1667, 1.0, 0.0697], ["C", 0.3333, 0.3333, 0.0697], ["C", 0.5, 0.6667, 0.0697], ["C", 0.5, 0.1667, 0.0697], ["C", 0.6667, 0.5, 0.0697], ["C", 0.8333, 0.8333, 0.0697], ["C", 0.6667, 1.0, 0.0697], ["C", 0.8333, 0.3333, 0.0697], ["C", 0.0, 0.6667, 0.0697], ["C", 0.0, 0.1667, 0.0697], ["Si", 0.1667, 0.5, 0.1117], ["Si", 0.3333, 0.8333, 0.1117], ["Si", 0.1667, 1.0, 0.1117], ["Si", 0.3333, 0.3333, 0.1117], ["Si", 0.5, 0.6667, 0.1117], ["Si", 0.5, 0.1667, 0.1117], ["Si", 0.6667, 0.5, 0.1117], ["Si", 0.8333, 0.8333, 0.1117], ["Si", 0.6667, 1.0, 0.1117], ["Si", 0.8333, 0.3333, 0.1117], ["Si", 0.0, 0.6667, 0.1117], ["Si", 0.0, 0.1667, 0.1117], ["C", 0.1667, 0.6667, 0.1257], ["C", 0.3333, 0.0, 0.1257], ["C", 0.1667, 0.1667, 0.1257], ["C", 0.3333, 0.5, 0.1257], ["C", 0.5, 0.8333, 0.1257], ["C", 0.5, 0.3333, 0.1257], ["C", 0.6667, 0.6667, 0.1257], ["C", 0.8333, 0.0, 0.1257], ["C", 0.6667, 0.1667, 0.1257], ["C", 0.8333, 0.5, 0.1257], ["C", 0.0, 0.8333, 0.1257], ["C", 0.0, 0.3333, 0.1257], ["Si", 0.1667, 0.6667, 0.1676], ["Si", 0.3333, 0.0, 0.1676], ["Si", 0.1667, 0.1667, 0.1676], ["Si", 0.3333, 0.5, 0.1676], ["Si", 0.5, 0.8333, 0.1676], ["Si", 0.5, 0.3333, 0.1676], ["Si", 0.6667, 0.6667, 0.1676], ["Si", 0.8333, 0.0, 0.1676], ["Si", 0.6667, 0.1667, 0.1676], ["Si", 0.8333, 0.5, 0.1676], ["Si", 0.0, 0.8333, 0.1676], ["Si", 0.0, 0.3333, 0.1676], ["C", 1.0, 0.5, 0.1814], ["C", 0.1667, 0.8333, 0.1814], ["C", 0.0, 0.0, 0.1814], ["C", 0.1667, 0.3333, 0.1814], ["C", 0.3333, 0.6667, 0.1814], ["C", 0.3333, 0.1667, 0.1814], ["C", 0.5, 0.5, 0.1814], ["C", 0.6667, 0.8333, 0.1814], ["C", 0.5, 1.0, 0.1814], ["C", 0.6667, 0.3333, 0.1814], ["C", 0.8333, 0.6667, 0.1814], ["C", 0.8333, 0.1667, 0.1814], ["Si", 1.0, 0.5, 0.2235], ["Si", 0.1667, 0.8333, 0.2235], ["Si", 0.0, 0.0, 0.2235], ["Si", 0.1667, 0.3333, 0.2235], ["Si", 0.3333, 0.6667, 0.2235], ["Si", 0.3333, 0.1667, 0.2235], ["Si", 0.5, 0.5, 0.2235], ["Si", 0.6667, 0.8333, 0.2235], ["Si", 0.5, 1.0, 0.2235], ["Si", 0.6667, 0.3333, 0.2235], ["Si", 0.8333, 0.6667, 0.2235], ["Si", 0.8333, 0.1667, 0.2235], ["C", 0.1667, 0.6667, 0.2375], ["C", 0.3333, 0.0, 0.2375], ["C", 0.1667, 0.1667, 0.2375], ["C", 0.3333, 0.5, 0.2375], ["C", 0.5, 0.8333, 0.2375], ["C", 0.5, 0.3333, 0.2375], ["C", 0.6667, 0.6667, 0.2375], ["C", 0.8333, 0.0, 0.2375], ["C", 0.6667, 0.1667, 0.2375], ["C", 0.8333, 0.5, 0.2375], ["C", 0.0, 0.8333, 0.2375], ["C", 0.0, 0.3333, 0.2375], ["H", 0.1667, 0.6667, 0.2612], ["H", 0.3333, 0.0, 0.2612], ["H", 0.1667, 0.1667, 0.2612], ["H", 0.3333, 0.5, 0.2612], ["H", 0.5, 0.8333, 0.2612], ["H", 0.5, 0.3333, 0.2612], ["H", 0.6667, 0.6667, 0.2612], ["H", 0.8333, 0.0, 0.2612], ["H", 0.6667, 0.1667, 0.2612], ["H", 0.8333, 0.5, 0.2612], ["H", 0.0, 0.8333, 0.2612], ["H", 0.0, 0.3333, 0.2612], ["Si", 0.4831, 0.0678, 0.8083], ["Si", 0.9423, 0.9505, 0.7985], ["O", 0.0316, 0.7191, 0.7804], ["N", 0.0588, 0.924, 0.8169], ["O", 0.4838, 0.4887, 0.6432], ["N", 0.8787, 0.1017, 0.9121], ["O", 0.451, 0.4492, 0.9638], ["N", 0.529, 0.006, 0.6446], ["O", 0.1757, 0.3069, 0.9636], ["O", 0.5767, 0.9856, 0.815], ["N", 0.2968, 0.1229, 0.9639], ["Si", 0.4494, 0.5556, 0.9375], ["O", 0.7276, 0.1115, 0.8598], ["Si", 0.4711, 0.6548, 0.8229], ["N", 0.1604, 0.0375, 0.6944], ["N", 0.6931, 0.8836, 0.9577], ["Si", 0.988, 0.0338, 0.8999], ["O", 0.0377, 0.3229, 0.7001], ["O", 0.5278, 0.8712, 0.6942], ["O", 0.5258, 0.2757, 0.8952], ["O", 0.6323, 0.4471, 0.8531], ["N", 0.8685, 0.8519, 0.9058], ["Si", 0.1864, 0.1817, 0.7649], ["O", 0.3358, 0.2065, 0.6445], ["O", 0.3367, 0.9981, 0.9151], ["Si", 0.3109, 0.3191, 0.8195], ["O", 0.1454, 0.1257, 0.9164], ["Si", 0.5029, 0.2857, 0.8602], ["Zr", 0.99, 0.0371, 0.6852], ["N", 0.617, 0.5991, 0.923], ["Zr", 0.3377, 0.556, 0.7663], ["Si", 0.5705, 0.0244, 0.7114], ["Si", 0.694, 0.7767, 0.919], ["O", 0.8144, 0.665, 0.6454], ["O", 0.8429, 0.8338, 0.6928], ["Si", 0.1341, 0.8292, 0.8089], ["O", 0.4337, 0.0506, 0.7112], ["O", 0.8307, 0.5978, 0.7469], ["Si", 0.2645, 0.0066, 0.7165], ["Zr", 0.6992, 0.4117, 0.92], ["N", 0.9535, 0.6477, 0.6916], ["N", 0.4641, 0.9649, 0.9617], ["O", 0.5131, 0.1794, 0.8355], ["O", 0.7995, 0.3081, 0.903], ["O", 0.3577, 0.9249, 0.8622], ["O", 0.6915, 0.1596, 0.6916], ["Si", 0.3169, 0.8034, 0.8361], ["O", 0.4768, 0.5754, 0.7355], ["O", 0.3681, 0.708, 0.6441], ["O", 0.8231, 0.1724, 0.6429], ["O", 0.6295, 0.6858, 0.8347], ["Si", 0.3901, 0.6887, 0.8902], ["N", 0.189, 0.3569, 0.6497], ["Si", 0.845, 0.2056, 0.8862], ["O", 0.1463, 0.7918, 0.6457], ["Si", 0.0463, 0.3544, 0.7375], ["Si", 0.8542, 0.673, 0.7788], ["O", 0.5371, 0.3677, 0.7399], ["N", 0.8703, 0.0304, 0.8217], ["O", 0.8576, 0.6879, 0.859], ["Si", 0.992, 0.6622, 0.9484], ["O", 0.2925, 0.1262, 0.7439], ["O", 0.6595, 0.5557, 0.6953], ["O", 0.3501, 0.5343, 0.907], ["Si", 0.6761, 0.1665, 0.6563], ["O", 0.1017, 0.8486, 0.8867], ["O", 0.1372, 0.2511, 0.82], ["N", 0.9124, 0.6091, 0.9146], ["O", 0.6639, 0.3035, 0.6438], ["N", 0.3219, 0.9113, 0.8052], ["N", 0.3321, 0.2347, 0.7891], ["N", 0.5603, 0.179, 0.7761], ["O", 0.0, 0.5252, 0.9637], ["O", 0.6523, 0.0425, 0.743], ["O", 0.9878, 0.2706, 0.8639], ["O", 0.6486, 0.834, 0.6441], ["Si", 0.1613, 0.1534, 0.9513], ["O", 0.0245, 0.0501, 0.7682], ["Si", 0.52, 0.4745, 0.7163], ["O", 0.9937, 0.0151, 0.6427], ["O", 0.8287, 0.1746, 0.966], ["Si", 0.725, 0.1863, 0.7654], ["Si", 0.3118, 0.9774, 0.95], ["O", 0.8611, 0.6729, 0.9659], ["Si", 0.2601, 0.8719, 0.8912], ["N", 0.5507, 0.8146, 0.9096], ["Si", 0.5138, 0.8477, 0.6583], ["Si", 0.1053, 0.433, 0.6706], ["Si", 0.721, 0.6011, 0.8378], ["Si", 0.5141, 0.8455, 0.9459], ["O", 0.1396, 0.7076, 0.8321], ["N", 0.9883, 0.0312, 0.9639], ["N", 0.3806, 0.4885, 0.8077], ["Si", 0.8507, 0.0548, 0.9489], ["O", 0.6672, 0.345, 0.9622], ["O", 0.1312, 0.5299, 0.7465], ["N", 0.1723, 0.3217, 0.7522], ["O", 0.3555, 0.2876, 0.8516], ["O", 0.8753, 0.2985, 0.7464], ["Zr", 0.0336, 0.6507, 0.734], ["Si", 0.7438, 0.0809, 0.8248], ["Si", 0.815, 0.677, 0.682], ["O", 0.4506, 0.7292, 0.7922], ["O", 0.767, 0.5666, 0.8058], ["Si", 0.3476, 0.3517, 0.6597], ["O", 0.2669, 0.7281, 0.9017], ["N", 0.4077, 0.6728, 0.9605], ["Si", 0.0703, 0.6468, 0.6668], ["N", 0.3922, 0.702, 0.8511], ["O", 0.3813, 0.3719, 0.6945], ["N", 0.1531, 0.8202, 0.9604], ["O", 0.1955, 0.8468, 0.7306], ["O", 0.82, 0.8049, 0.7805], ["Si", 0.0127, 0.1569, 0.8434], ["O", 0.1699, 0.5965, 0.6879], ["Si", 0.4519, 0.2392, 0.7634], ["O", 0.7973, 0.2041, 0.7979], ["O", 0.0428, 0.062, 0.8665], ["N", 0.0141, 0.4891, 0.6463], ["Si", 0.9303, 0.7397, 0.8912]]}, "definitions": "The barrier for holes is the channel's valence edge less the insulator's, and that for electrons is the insulator's conduction edge less the channel's. By our own rule, the glass's valence edge passes over one filled level for every 20 anions, which in oxides usually puts it 0.2 to 0.7 eV under the highest, and with nitrogen can put it further. Its conduction edge passes over up to as many empty levels that are spread over fewer than ten atoms.", "run_times": ["r²SCAN and HSE06 on the channel's crystal (8 atoms): 8 s on 16 vCPUs (Intel Xeon).", "melt, quench and vibrations of the glass with PET-MAD, 6 runs (115 atoms): 2,120 to 2,953 s each on 4 vCPUs (AMD EPYC).", "r²SCAN relaxation of the glass in the DFT code, 5 runs (115 atoms): 186 to 619 s each on 16 vCPUs (Intel Xeon).", "levels of the glass in the DFT code, once with HSE06 and twice with dielectric-dependent PBE0, 5 runs (115 atoms): 243 to 343 s each on 16 vCPUs (Intel Xeon).", "r²SCAN relaxation of the glass in the DFT code, with no result: 742 s on 16 vCPUs (Intel Xeon).", "melt and quench of the insulator on the channel with PET-MAD, 10 runs (288 atoms): 856 to 1,780 s each on 16 vCPUs (AMD EPYC, Intel Xeon).", "r²SCAN relaxation of the stack in the DFT code, 10 runs (384 atoms): 138 to 563 s each on 16 vCPUs (AMD EPYC, Intel Xeon)."]}